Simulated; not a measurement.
{"material": "amorphous Hf₆₀Y₃₂La₈ oxide", "family": "amorphous high-κ oxides", "design": {"base": "Hf", "second": "La", "second_percent": 8, "third": "Y", "third_percent": 32, "fourth": null, "fourth_percent": 0, "nitrogen": 0}, "nominal_atomic_percent": {"Hf": 21.43, "La": 2.86, "O": 64.29, "Y": 11.43}, "method": "One cell of this glass, which learned potentials quenched from the melt and DFT then relaxed. One cell's values scatter about the glass's. Springs kept the hot anions from pairing. So fast a quench leaves more disorder than a real glass has, and the composition may really crystallise or unmix. VASP then calculated the cells in r²SCAN+rVV10 at one k-point, without spin. A cell counts as relaxed if no force is over 0.15 eV/Å. A learned potential proposes how the ions follow a strain or a field, and directions in which it slides are pinned. That can leave one cell's modulus a fifth too high. The moduli are Voigt's averages, an upper bound. Neighbours are counted within 1.32 times the cation's usual distance to its three nearest anions, and their means are over the cations. The mean bond length averages each kind of bond's median. The formation energy is from the elements' crystals and molecules, whose runs had their own cutoff and k-meshes, with no correction. The electrons' responses are plain r²SCAN's. The spectrum is of independent electrons on a finer mesh, with the empty bands raised by HSE06's shift. Tauc's line is fitted where α is 30,000 to 200,000 per cm, and no gap is given where it ends well below the cells' lowest transitions. The index is at 633 nm, from ε∞ in a finite field, with that spectrum's dispersion.", "check_against_measurements": {"summary": "Against measurements on dense films and bulk glasses of oxides and oxynitrides, this method's mean error, and its root-mean-square error in a change, were: density 1% low and 5% (45 cases); Young's modulus 18% low and 21% (29 cases); index 1% high and 3% (34 cases); dielectric constant κ 3% low and 37% (76 cases); Tauc gap 13% low and 23% (31 cases, and 1 with no value). Over amorphous materials of all sorts, they were 1% high and 2% for 50 bond lengths, and 1% high and 13% for 53 coordination numbers. No formation energy or thermal conductivity was compared.", "properties": {"density": {"bar": "met", "least_change_taken_as_resolved": "12%"}, "Young's modulus": {"bar": "missed, with an error in a change of 21% (23% among films), against a bar of 11% and 64% for predicting no change", "least_change_taken_as_resolved": "26%"}, "refractive index": {"bar": "missed, with an error in a change of 4.1% among films, against a bar of 3.5% and 19% for predicting no change", "least_change_taken_as_resolved": "7%"}, "dielectric constant κ": {"bar": "missed, with an error in a change of 37% (45% among films), against a bar of 15% and 90% for predicting no change", "least_change_taken_as_resolved": "57%"}, "Tauc gap": {"bar": "missed, with an error in a change of 23%, against a bar of 9% and 39% for predicting no change", "least_change_taken_as_resolved": "26%"}, "mean bond length": {"bar": "missed, with an error in a change of 2.7% among films, against a bar of 2% and 22% for predicting no change", "least_change_taken_as_resolved": "4%"}, "mean coordination number": {"bar": "missed, with an error in a change of 13% (15% among films), against a bar of 10% and 69% for predicting no change", "least_change_taken_as_resolved": "17%"}}}, "atoms_in_the_cell": {"Hf": 21, "La": 3, "O": 63, "Y": 11}, "density_g_per_cm3": 7.942, "youngs_modulus_gpa": 126.899, "mean_coordination": 6.629, "mean_bond_length_angstrom": 2.217, "formation_energy_ev_per_atom": -3.788, "bulk_modulus_gpa": 115.897, "shear_modulus_gpa": 48.159, "failures": [], "structure_from_the_learned_potential": {"cubic_cell_side_angstrom": 10.9, "positions_angstrom": {"Hf": [[7.623, 2.397, 1.948], [1.303, 3.932, 9.815], [2.197, 7.531, 3.319], [9.143, 9.726, 6.929], [7.753, 5.989, 3.426], [4.498, 5.794, 2.585], [9.913, 6.814, 5.481], [10.246, 0.901, 1.996], [1.563, 4.794, 6.188], [9.653, 7.933, 1.651], [7.311, 5.19, 7.408], [5.837, 8.625, 1.202], [2.386, 0.303, 0.051], [8.471, 3.166, 9.376], [2.808, 7.747, 6.597], [5.633, 6.981, 5.586], [10.128, 6.713, 8.936], [2.34, 2.347, 4.198], [3.98, 10.672, 2.874], [3.753, 3.053, 1.144], [1.342, 9.362, 8.72]], "La": [[2.971, 7.012, 10.506], [0.169, 4.86, 2.1], [9.462, 2.92, 4.717]], "O": [[7.701, 9.794, 8.308], [10.426, 2.774, 9.337], [4.122, 1.034, 4.441], [7.885, 8.913, 1.439], [3.328, 8.366, 8.567], [0.57, 1.36, 3.597], [10.606, 5.354, 6.856], [3.217, 3.61, 5.634], [1.735, 3.427, 0.795], [9.235, 7.621, 7.346], [10.044, 0.671, 6.237], [8.548, 5.363, 9.131], [0.38, 5.569, 10.289], [3.849, 3.571, 3.127], [3.653, 1.891, 10.356], [1.666, 3.444, 7.805], [8.126, 3.181, 7.259], [9.745, 2.928, 2.221], [6.386, 7.013, 7.54], [0.922, 3.801, 4.502], [7.937, 5.898, 5.594], [3.723, 7.037, 4.691], [8.37, 1.117, 3.452], [6.742, 7.841, 4.3], [4.608, 8.738, 6.361], [10.411, 10.277, 8.553], [10.121, 9.897, 2.674], [5.653, 2.018, 1.449], [4.822, 4.766, 0.899], [1.851, 9.572, 6.625], [5.341, 7.379, 10.413], [0.98, 7.445, 8.252], [3.911, 7.738, 1.968], [5.811, 9.937, 2.825], [5.583, 4.838, 6.429], [6.415, 9.769, 10.525], [0.503, 0.674, 0.432], [7.4, 3.698, 3.517], [0.641, 7.416, 2.067], [7.611, 10.433, 5.802], [6.206, 4.278, 8.986], [2.465, 5.7, 2.492], [5.15, 0.05, 8.319], [7.797, 3.63, 0.318], [9.068, 7.593, 3.609], [1.827, 9.246, 10.629], [10.136, 8.898, 5.383], [3.091, 4.797, 9.692], [1.874, 1.236, 5.888], [2.139, 0.382, 8.82], [9.712, 5.223, 4.033], [2.856, 1.3, 2.065], [9.721, 8.071, 10.383], [5.734, 5.462, 4.074], [8.873, 6.052, 1.531], [1.206, 6.879, 5.157], [3.036, 5.839, 7.128], [5.163, 2.108, 6.712], [6.349, 6.652, 1.88], [7.538, 1.413, 9.351], [4.124, 10.287, 0.795], [2.445, 9.576, 3.62], [8.532, 0.874, 0.835]], "Y": [[8.615, 10.135, 10.254], [6.932, 1.027, 7.286], [5.612, 0.846, 10.41], [6.754, 5.553, 10.827], [5.321, 3.329, 4.804], [5.63, 8.77, 8.58], [4.196, 3.948, 7.892], [3.74, 0.218, 6.643], [0.508, 1.451, 7.737], [0.639, 10.433, 4.798], [7.908, 9.734, 3.726]]}}, "structure_relaxed_by_dft": {"cubic_cell_side_angstrom": 10.875, "positions_angstrom": {"Hf": [[7.598, 2.391, 1.953], [1.297, 3.893, 9.801], [2.199, 7.522, 3.303], [9.122, 9.696, 6.914], [7.73, 5.965, 3.42], [4.496, 5.79, 2.597], [9.893, 6.802, 5.457], [10.222, 0.913, 1.983], [1.566, 4.782, 6.178], [9.63, 7.927, 1.636], [7.306, 5.175, 7.384], [5.818, 8.617, 1.205], [2.383, 0.308, 0.058], [8.436, 3.16, 9.352], [2.785, 7.725, 6.591], [5.621, 6.96, 5.586], [10.119, 6.682, 8.901], [2.332, 2.35, 4.178], [3.979, 10.662, 2.86], [3.741, 3.075, 1.125], [1.343, 9.342, 8.714]], "La": [[2.96, 6.969, 10.491], [0.155, 4.86, 2.091], [9.431, 2.895, 4.73]], "O": [[7.678, 9.77, 8.285], [10.398, 2.778, 9.31], [4.11, 1.059, 4.421], [7.86, 8.888, 1.436], [3.309, 8.358, 8.556], [0.571, 1.36, 3.575], [10.578, 5.34, 6.862], [3.21, 3.616, 5.61], [1.705, 3.404, 0.816], [9.209, 7.597, 7.324], [10.0, 0.682, 6.22], [8.542, 5.342, 9.114], [0.415, 5.562, 10.254], [3.834, 3.586, 3.11], [3.642, 1.897, 10.32], [1.673, 3.429, 7.787], [8.119, 3.165, 7.216], [9.71, 2.924, 2.201], [6.377, 6.989, 7.541], [0.908, 3.795, 4.496], [7.913, 5.903, 5.578], [3.715, 6.999, 4.666], [8.371, 1.116, 3.456], [6.716, 7.822, 4.283], [4.588, 8.708, 6.349], [10.384, 10.257, 8.524], [10.098, 9.871, 2.635], [5.62, 2.018, 1.457], [4.829, 4.774, 0.899], [1.832, 9.554, 6.61], [5.329, 7.365, 10.4], [0.989, 7.427, 8.206], [3.901, 7.744, 1.972], [5.81, 9.935, 2.824], [5.579, 4.826, 6.423], [6.406, 9.752, 10.501], [0.485, 0.674, 0.402], [7.376, 3.678, 3.532], [0.629, 7.399, 2.081], [7.578, 10.396, 5.786], [6.226, 4.225, 8.973], [2.462, 5.708, 2.431], [5.135, 0.055, 8.303], [7.772, 3.613, 0.322], [9.049, 7.565, 3.594], [1.82, 9.224, 10.627], [10.099, 8.883, 5.351], [3.104, 4.735, 9.708], [1.864, 1.233, 5.865], [2.142, 0.377, 8.798], [9.683, 5.208, 4.03], [2.846, 1.302, 2.045], [9.711, 8.05, 10.343], [5.731, 5.439, 4.081], [8.834, 6.04, 1.509], [1.203, 6.855, 5.152], [3.036, 5.823, 7.13], [5.146, 2.102, 6.703], [6.327, 6.647, 1.896], [7.543, 1.388, 9.324], [4.13, 10.269, 0.791], [2.448, 9.564, 3.621], [8.481, 0.865, 0.853]], "Y": [[8.601, 10.123, 10.227], [6.924, 1.017, 7.26], [5.606, 0.85, 10.382], [6.752, 5.553, 10.815], [5.312, 3.308, 4.795], [5.615, 8.746, 8.571], [4.191, 3.916, 7.879], [3.727, 0.204, 6.629], [0.505, 1.444, 7.718], [0.637, 10.411, 4.779], [7.896, 9.709, 3.715]]}}, "run_times": ["melt and quench on the learned potential PET-MAD-S 1.6 (with VASP's single points, to correct its pressure), 6 runs (98 to 101 atoms): 3,860 to 9,628 s each on 4 vCPUs (AMD EPYC, Intel Xeon).", "r²SCAN+rVV10 relaxation in VASP, 6 runs (98 to 101 atoms): 384 to 2,523 s each on 16 vCPUs (AMD EPYC, Intel Xeon).", "r²SCAN response to a field in VASP, 4 runs (98 to 101 atoms): 1,217 to 10,627 s each on 16 vCPUs (AMD EPYC, Intel Xeon).", "r²SCAN+rVV10 force constants in VASP, 4 runs (98 to 101 atoms): 843 to 1,209 s each on 16 vCPUs (AMD EPYC, Intel Xeon).", "r²SCAN+rVV10 elastic constants in VASP, 6 runs (98 to 101 atoms): 1,061 to 1,601 s each on 16 vCPUs (AMD EPYC, Intel Xeon).", "HSE06 levels in VASP, 4 runs (98 to 101 atoms): 218 to 444 s each on 16 vCPUs (AMD EPYC, Intel Xeon).", "r²SCAN optical spectrum in VASP, 4 runs (98 to 101 atoms): 721 to 1,197 s each on 16 vCPUs (AMD EPYC, Intel Xeon)."]}